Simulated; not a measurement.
{"fragment": "RuH(PF3)", "formula": "RuPHF3", "covered_by": "Si*, 12 in the cell, or 12.3 a nm²", "face": "CsCl-type RuSi(110)", "about": "Part of a network of reactions for the thermal atomic layer deposition of RuSi on itself. The slab was cut from the crystal at rev-vdW-DF2's lattice (a = 2.931 Å), and is 6.3 Å thick, with its lowest 50% of atoms held and Ru and Si outermost. In rev-vdW-DF2 it had the lowest surface energy of 8 endings of 5 low-index faces that aren't polar, each in its smallest cell, at chemical potentials midway between those of the film's equilibria with its two neighbouring solids. In rev-vdW-DF2's tests of this slab with Cl, CO and an adatom, a finer k-mesh than the energies' moved an energy of adsorption by up to 0.03 eV (1.5%), a wider cell (where the site was the same) by 0.02 eV (1.1%), and more held layers by 0.04 eV (2.2%), where the percentages are of those energies' mean size. The film is taken to be this form of the crystal, though it may grow in another, or be amorphous.", "method": "Plane-wave PAW DFT in our DFT code. rev-vdW-DF2 made the structures and vibrations, from starts that learned potentials proposed, and r²SCAN+rVV10, optB88-vdW and RPBE are single points on those structures. optB88-vdW is close kin to rev-vdW-DF2, so their agreement shows little. RPBE has no dispersion, so it binds large fragments too weakly, to the slab and to each other. A star marks what is adsorbed. Energies are electronic, with no zero-point energy unless they say so. PET-MAD ran with D3 dispersion. The slab is Ru32Si32, with its lowest 32 atoms held, in a cell of 0.97 nm² by 25 Å, with a dipole correction. Its k-mesh is 2×2 shifted for structures and 3×3 for energies, which are extrapolated from a Gaussian smearing of 0.2 eV. Each energy had a search for lower electronic states. rev-vdW-DF2's also tested for a magnet, and the other methods have spin only where it found one. In a bond or a structure the slab's atoms are marked (s) and the layer's (l), and z is from the slab's highest atom under the layer alone. Atoms count as bonded within 1.22 times the sum of their covalent radii plus 0.1 Å, and hollows of different stacking aren't told apart. Wavenumbers are with the slab held still, so by the reduced mass the stretch of a bond to one of its atoms is too low, by up to about half where that atom is much the lighter. The layer is held still too, so the stretch of a heavy atom's bond to one of its light atoms can be several times too low. The layer serves as the surface. Its atoms stay near their places in the lowest arrangement found in which all touch the slab, and none of the slab's moves by over about 1.8 Å. Each energy is taken against that layer alone. Whatever the equation names is added to the whole layer. Whether such a layer would form, or last at a process's temperature, isn't tested here.", "the_layer_alone_in_rev-vdW-DF2": {"copies_by_their_bonds": {"Si to 1 Ru and 1 Si": 8, "Si to 2 Ru and 1 Si": 3, "Si to 1 Ru": 1}, "contacts_of_bonding_length_between_copies": {"Si–Si": 17}}, "known_errors": ["Against 9 binding energies of H, O and small molecules on Ru, Rh and Ir, derived from measurements, the mean absolute error was 0.33 eV (29% of the mean size) in rev-vdW-DF2, 0.49 (43%) in r²SCAN+rVV10, 0.33 (29%) in optB88-vdW and 0.29 (25%) in RPBE. In rev-vdW-DF2, all of them were too strong. RPBE's error is mostly that of NH₃ and two alkanes, which it binds too weakly or not at all. In rev-vdW-DF2, 7 differences between them of over 0.2 eV (0.61 on average) were 25% off, and 100% had the right sign. So rev-vdW-DF2 missed our pass mark (0.2 eV and 25%, with differences under 50% off and 85% right in sign). Trends between faces are barely tested. No measured case had a halogen, a precursor or a large ligand, or was on Mo or a compound.", "In all 26 whole reactions that were checked against tabulated enthalpies (of metal halides, carbonyls and RuO₄), all four methods put the way from the gaseous precursor to the film too far uphill, by a mean 1.6 to 1.9 eV a molecule (47% to 57% of the mean size). Their spread doesn't show this error, and how it's shared among the steps is unknown.", "That check is of clean faces. Among spectators only two values were checked, water's binding among O on Ru and CO's barrier to burning among O on Rh (with 0.44 of a layer, against the measured 0.5), and the mean absolute error was 0.18 eV (20% of the mean size) in rev-vdW-DF2, 0.33 (37%) in r²SCAN+rVV10, 0.18 (21%) in optB88-vdW and 0.27 (30%) in RPBE. These are too few for a pass.", "A lower arrangement may exist. A fragment that is no step's reactant has seldom had such a start.", "Of 161 random states and tops on covered faces, a search twice as long from another seed found one lower by over 0.1 eV for 29 (18%), by 1.12 eV at most, and only a higher one for 25. It found one for 1 of the 2 that had none.", "In 14 random cases with no spin in the narrower cells, VASP's r²SCAN+rVV10 gave the saddles' heights over their two ends within 0.008 eV of this program's on average (1.0% of their mean size), and 0.04 eV at worst."], "search": "The learned potential PET-MAD relaxed 112 starts, and then 96 changes to the lowest. Another learned potential relaxed the lowest again, with more starts. DFT relaxed 5 of the proposed structures.", "reaction": "Ru(solid) + 3 HF(g) + PH3(g) → RuH(PF3)* + 2.5 H2(g)", "its_energy_eV": {"covered": {"rev-vdW-DF2": -3.27, "r²SCAN+rVV10": -3.96, "optB88-vdW": -3.31, "RPBE": -2.41, "range": "1.55 eV, 48% of their mean size (0.69 eV without RPBE)", "signs": "agree"}, "clean": {"rev-vdW-DF2": -1.93, "r²SCAN+rVV10": -2.38, "optB88-vdW": -2.11, "RPBE": -1.1}}, "rise_from_the_clean_face_eV": {"rev-vdW-DF2": -1.33, "r²SCAN+rVV10": -1.58, "optB88-vdW": -1.19, "RPBE": -1.31, "range": "0.39 eV, 29% of their mean size (0.39 eV without RPBE)", "signs": "agree"}, "in_rev-vdW-DF2": {"bonded": "Ru to 2 Ru and 4 Si", "bonded_on_the_clean_face": "Ru to 2 Ru and 2 Si; H to 1 Ru", "bonds_to_the_slab_Å": {"Ru1–Si(l)": [2.32, 2.33, 2.35], "Ru1–Si(s)": [2.81], "Ru1–Ru(s)": [2.92, 3.0]}, "own_bonds_Å": {"Ru1–P3": 2.15, "F2–P3": 1.59, "P3–F4": 1.59, "P3–F5": 1.58, "Ru1–H6": 1.65}, "bader_charge_e": -0.71, "bader_charges_e": {"Ru1": -0.51, "F2": -0.8, "P3": 2.36, "F4": -0.81, "F5": -0.8, "H6": -0.17}, "work_function_eV": {"the_layer_alone": 4.5, "with_it": 4.87}, "wavenumbers_cm-1": "25 37 41 101 157 189 237 246 299 357 360 492 509 559 800 810 824 1844", "structure_Å": "Ru1 0.00 0.00 2.46; F2 1.32 0.84 5.32; P3 0.41 -0.22 4.57; F4 1.15 -1.51 5.11; F5 -0.78 -0.23 5.61; H6 -1.58 0.33 2.82; Si(s) 1.21 -1.00 0.13; Ru(s) 0.37 1.46 -0.04; Ru(s) -1.30 -0.95 -0.07; Si(l) -0.47 2.29 2.28; Si(l) -0.97 -2.10 2.19; Si(l) 2.23 0.38 1.92"}, "doubts": ["Some of these results are doubtful; see the notes after them."], "notes_on_the_results": {"doubts": ["RuH(PF3)* moves an atom of the slab or the layer by 1.34 Å, so it doesn't simply lie on the face as that was cut."]}, "run_times": ["a search for a fragment's layers with the learned potential PET-MAD (84 atoms): 1,604 s on 16 vCPUs (AMD EPYC).", "anneals by molecular dynamics, and relaxations with a learned potential, and not DFT (76 atoms): 107 s on one shared H100.", "relaxations with a learned potential, and not DFT, 2 runs (76 to 82 atoms): 1 to 32 s each on one shared H100.", "rev-vdW-DF2 relaxation of a slab in our DFT code, 10 runs (76 to 82 atoms): 33 to 264 s each on 16 vCPUs (AMD EPYC, Intel Xeon).", "rev-vdW-DF2 single point on a slab in our DFT code, with a search for lower electronic states, 4 runs (76 to 82 atoms): 64 to 391 s each on 16 vCPUs (AMD EPYC, Intel Xeon).", "a search for a fragment's poses with the learned potential PET-MAD (82 atoms): 712 s on 16 vCPUs (Intel Xeon).", "r²SCAN+rVV10 single point on a slab in our DFT code, with a search for lower electronic states, 2 runs (76 to 82 atoms): 120 to 201 s each on 16 vCPUs (AMD EPYC, Intel Xeon).", "optB88-vdW single point on a slab in our DFT code, with a search for lower electronic states, 2 runs (76 to 82 atoms): 27 to 46 s each on 16 vCPUs (AMD EPYC).", "RPBE single point on a slab in our DFT code, with a search for lower electronic states, 2 runs (76 to 82 atoms): 57 to 63 s each on 16 vCPUs (Intel Xeon).", "rev-vdW-DF2 force constants of an adsorbate by finite differences in our DFT code (82 atoms): 550 s on 16 vCPUs (Intel Xeon)."]}